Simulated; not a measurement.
{"compound": "C15H30N3O6Sb", "formula": "C15H30N3O6Sb", "g_per_mol": 470.2, "smiles": "CCN(CC)C(=O)[O][Sb]([O]C(=O)N(CC)CC)[O]C(=O)N(CC)CC", "crystal": "The start is a measured structure (at 150 K, Graeme A. Horley et al., 2002, doi:10.1021/ic0202716; COD 4318568). As it's used here, it's in R-3 and is made of molecules, with 2 C15H30N3O6Sb in a primitive cell.", "method": "Plane-wave PAW DFT in VASP 6.6.1, at 520 eV, without spin–orbit coupling. rev-vdW-DF2 relaxed the crystal, with its cell and in its starting symmetry unless a mode at Γ proved clearly unstable, and the free molecule. r²SCAN-D4, r²SCAN+rVV10 and, in all but the dearest crystals, PBE0-D4 are single points on those structures. The compound is taken to stay this crystal and to evaporate whole: melting, other crystal forms, the loss of a ligand and decomposition weren't calculated, so a value doesn't show that it can be sublimed. Each molecule is in a cube that keeps it over 9 Å from its images, with a dipole correction. The crystal's k-mesh is 2×2×2 for its energies, in a primitive cell of 10.0×10.0×10.0 Å, and repeats over at least 10.5 Å for its relaxation. PBE0's exact exchange is cut off at 7 Å in both phases. No larger or smaller molecule was tried in the vapour. Every method shares rev-vdW-DF2's harmonic vibrations. The crystal has no thermal expansion or disorder, which overstates the entropy of sublimation and the pressure. The gas is ideal, with one conformer and any mirror image. Above its melting point the real pressure is the liquid's, which is lower. The vibrations come from finite differences, of 0.007 Å in the gas and 0.007 Å in the crystal, in a cell of 220 atoms at one k-point, with Phonopy and no dipole–dipole correction. Imaginary modes count as real, and none as under 8 cm⁻¹. By our own approximation, each group that can turn has a weak further spring, so that its entropy tends to a free rotor's and doesn't grow without limit.", "known_errors": ["In a check against measurements, rev-vdW-DF2 met our marks for enthalpies and temperatures, but missed our mark for changes between like compounds. They're mostly halides, carbonyls, cyclopentadienyls and β-diketonates, with no amide or alkoxide. Some vibrations, single points and gases' shapes were redone after its first scores.", "On 69 measured crystals the enthalpy's mean error was 13% in rev-vdW-DF2, 13% in r²SCAN-D4, 19% in r²SCAN+rVV10 and 11% in PBE0-D4, with biases of +8%, +3%, +17% and +3%. Part of that is the measurements', as two of one compound differ by 13% on average, in the 39 that have several. In rev-vdW-DF2 the change between 92 like pairs was off by 14 kJ/mol (81% of its mean size), with the right sign in 40 of the 53 changes of 10 kJ/mol or more.", "On 29, the kelvins at which a measured pressure is reached were off by 8%, 12%, 8% and 12%, in that order of methods, and the pressures by a mean 1.0, 1.6, 1.0 and 1.7 powers of ten. For the 16 metal-organics, hypothetical packings included, log10 of the calculated pressure over the measured one averaged +1.2, +1.9, +0.1 and +2.4, and 9 M(acac)3's entropies of sublimation were 12 to 20% too high, which r²SCAN+rVV10's high enthalpies offset.", "Hypothetical packings were off by 24% in 25 enthalpies and 15% in 6 temperatures, in rev-vdW-DF2. The worst temperature, ZrBr4's, was off by -44%.", "A second DFT program, our DFT code, repeated 44 early crystals' static energies on the same structures. It differed by a mean 1.5% in r²SCAN+rVV10, but was always lower in rev-vdW-DF2: by 4 to 7% for compounds with carbon, and by up to 18% for halides.", "In small crystals, 680 eV (six tested) or finer grids (five) moved the static energies by 0.6% at most. Another 3 Å on the least vacuum and the mesh's least repeat (eleven) moved them by up to 0.3%, or 2% in SbI3. A larger cell for the vibrations moved six crystals' entropies by up to 1.6%, and their lowest optical modes by up to 7%, but in 39 whose first cell had forces of over 0.04 eV/Å it moved the entropy by up to 6%, and in 17 of those a low mode by 10 to 58%. ", "For a random 30 early molecules of over 35 atoms, a longer search of the gas's shapes, from another seed, gained at most 0.6 kJ/mol (0.3% of the static energy). "], "spin": {"net_unpaired_electrons": "0", "about": "No other spin of the crystal's own molecule was calculated."}, "sublimation": [{"change": "C15H30N3O6Sb, crystal → C15H30N3O6Sb, gas", "static_energy_kJ_per_mol": {"rev-vdW-DF2": 183.8, "r²SCAN-D4": 171.8, "r²SCAN+rVV10": 194.8, "PBE0-D4": 161.7, "range": "33.1 kJ/mol, 19% of their mean size"}, "enthalpy_at_298_K_kJ_per_mol": {"rev-vdW-DF2": 177.7, "r²SCAN-D4": 165.7, "r²SCAN+rVV10": 188.6, "PBE0-D4": 155.6, "range": "33.0 kJ/mol, 19% of their mean size"}, "entropy_at_298_K_and_1_bar_J_per_mol_K": 328, "zero_point_change_kJ_per_mol": -8.4}], "vapour_pressure_over_the_crystal": {"°C": [25, 150, 200, 250], "log10_Pa": {"r²SCAN-D4": [-6.9, 1.6, 3.8, 5.5], "r²SCAN+rVV10": [-10.9, -1.2, 1.2, 3.2], "PBE0-D4": [-5.1, 2.9, 4.9, 6.5]}, "K_at_which_it_is_133_Pa_(1_Torr)": {"rev-vdW-DF2": 465, "r²SCAN-D4": 434, "r²SCAN+rVV10": 495, "PBE0-D4": 407, "range": "88 K, 20% of their mean size"}}, "parts_of_the_first_static_energy_kJ_per_mol": {"parting_the_rigid_molecules_in_rev-vdW-DF2": 190.0, "their_relaxing_in_the_gas_in_rev-vdW-DF2": -6.2, "the_D4_term_of_r²SCAN-D4": 93.8, "the_D4_term_of_PBE0-D4": 158.9}, "in_rev-vdW-DF2": {"mean_bonds_Å": {"measured": {"Sb–O": 2.042}, "relaxed_crystal": {"Sb–O": 2.097}, "gas": {"Sb–O": 2.108}}, "crystal": {"density_g_per_cm3": 1.58, "short_contacts_between_molecules_Å": {"Sb···H": 3.03, "Sb···C": 3.85, "O···H": 2.42}, "lowest_optical_modes_at_Γ_cm-1": "38 43 43 50 55 55 60 61 64 64 68 68", "space_group": "R-3", "hall_symbol": "-R 3", "cell_Å_and_degrees": [14.421, 14.421, 16.459, 90.0, 90.0, 120.0], "fractional_sites": "Sb 0.0000 0.0000 0.8438; O 0.2169 0.4620 0.5160; O 0.8726 0.9109 0.7639; N 0.0799 0.4002 0.4220; C 0.8353 0.8115 0.7913; C 0.0539 0.2176 0.4005; C 0.6109 0.7857 0.7220; C 0.0286 0.2899 0.4525; C 0.6934 0.7582 0.6899; H 0.0129 0.1353 0.4251; H 0.0271 0.2126 0.3372; H 0.1406 0.2473 0.4003; H 0.5665 0.7946 0.6710; H 0.6506 0.8609 0.7570; H 0.8870 0.3882 0.4289; H 0.0568 0.2934 0.5150; H 0.9415 0.2593 0.4551; H 0.7551 0.8249 0.6540; H 0.6548 0.6874 0.6501"}, "gas": {"C15H30N3O6Sb": {"search": "The learned potential OrbMol-v2 relaxed 40 shaken starts, with any groups turned, and no other isomer tried. DFT relaxed the shape that it has in the crystal's start, and the potential's lowest. The first ended lower, by 0.3 kJ/mol.", "dipole_D": 4.23, "symmetry_within_0.3_Å": {"symmetry_number": 3, "is_chiral": true}, "lowest_modes_cm-1": "13 13 22 26 26 32 43 50 50 58 60 60", "structure_Å": "Sb 0.644 0.570 -0.725; O 1.238 -1.577 -1.930; O -1.355 1.932 -1.475; O 2.099 1.399 1.175; O 1.034 -1.241 0.280; O -1.273 -0.261 -0.999; O -0.134 1.171 1.139; N 1.542 -3.337 -0.474; N -3.273 0.661 -1.609; N 0.868 1.912 3.054; C 1.271 -2.041 -0.752; C -1.952 0.819 -1.366; C 0.986 1.492 1.774; C 0.556 -4.966 -2.069; C 2.924 -3.640 1.572; C -4.701 2.540 -0.835; C -3.820 -1.491 -2.730; C 2.658 1.109 4.578; C -1.137 3.331 3.447; C 1.818 -4.265 -1.570; C 1.562 -3.827 0.905; C -4.072 1.813 -2.022; C -3.918 -0.645 -1.462; C 2.067 2.286 3.803; C -0.441 1.996 3.705; H 0.800 -5.673 -2.877; H 0.065 -5.530 -1.260; H -0.157 -4.225 -2.458; H 2.911 -4.049 2.594; H 3.173 -2.571 1.628; H 3.717 -4.156 1.008; H -5.312 3.388 -1.181; H -5.350 1.868 -0.252; H -3.914 2.927 -0.171; H -4.343 -2.450 -2.594; H -2.767 -1.700 -2.964; H -4.274 -0.974 -3.590; H 3.545 1.428 5.147; H 1.929 0.691 5.289; H 2.960 0.314 3.881; H -2.101 3.372 3.977; H -1.326 3.457 2.371; H -0.521 4.175 3.795; H 2.283 -3.694 -2.385; H 2.557 -4.999 -1.207; H 0.784 -3.298 1.472; H 1.285 -4.893 0.876; H -3.416 2.495 -2.580; H -4.849 1.449 -2.715; H -3.451 -1.169 -0.617; H -4.972 -0.460 -1.197; H 2.802 2.677 3.087; H 1.790 3.106 4.487; H -1.063 1.166 3.342; H -0.279 1.843 4.784"}}}, "doubts": ["Some of these results are doubtful; see the notes after them."], "notes_on_the_results": {"doubts": ["Free C15H30N3O6Sb has 2 modes under 15 cm⁻¹ in size. Unless it's only a group's turning, such a mode swings too far in the harmonic model, and each may overstate the pressure two to four times."]}, "run_times": ["r²SCAN single point on a molecule, to choose its spin, in VASP (55 atoms): 98 s on 16 vCPUs (AMD EPYC).", "rev-vdW-DF2 relaxation of a crystal and its cell in VASP (110 atoms): 664 s on 16 vCPUs (AMD EPYC).", "rev-vdW-DF2 force constants of a crystal by finite differences in VASP, 3 runs (220 atoms): 2,506 to 3,866 s each on 32 vCPUs (AMD EPYC, Intel Xeon).", "phonons and free energies from the force constants, in Phonopy (110 atoms): 4 s on 4 vCPUs (AMD EPYC).", "single points on a crystal, up to r²SCAN+rVV10, in VASP (110 atoms): 407 s on 16 vCPUs (AMD EPYC).", "single points on a crystal, up to PBE0, in VASP (110 atoms): 1,874 s on 16 vCPUs (AMD EPYC).", "rev-vdW-DF2 single point on a molecule in its crystal's shape, in VASP (55 atoms): 261 s on 16 vCPUs (AMD EPYC).", "a search of a molecule's shapes, with the learned potential OrbMol-v2 (55 atoms): 310 s on 8 vCPUs (AMD EPYC).", "rev-vdW-DF2 relaxation of a molecule in VASP, 2 runs (55 atoms): 1,397 to 1,814 s each on 16 vCPUs (Intel Xeon).", "rev-vdW-DF2 force constants of a molecule by finite differences in VASP, 4 runs (55 atoms): 1,863 to 2,469 s each on 16 vCPUs (AMD EPYC, Intel Xeon).", "single points on a molecule, up to r²SCAN+rVV10, in VASP (55 atoms): 534 s on 16 vCPUs (AMD EPYC).", "single points on a molecule, up to PBE0, in VASP (55 atoms): 625 s on 16 vCPUs (AMD EPYC)."]}